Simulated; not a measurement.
{"material": "amorphous SiO₂/largely crystalline HfO₂ with an oxide layer of 75% Ce and 25% Dy", "family": "dipole layers between amorphous silica and largely crystalline hafnia", "design": {"dopant": "Ce", "codopant": "Dy", "share": 25}, "added_cations_1e14_per_cm2": {"Ce": 5.44, "Dy": 1.81}, "method": "Learned potentials made this structure. NEP89 quenched the two films, and PET-MAD relaxed them, and then, with every mass set to 25 u, melted the middle of the stack at 5000 K, held it at 3200 K for 4.5 ps, cooled it to 1400 K in 9 ps and then to 100 K, and relaxed it. r²SCAN in our DFT code at 500 eV (PAW, Γ point, dipole correction) then relaxed it for up to 12 steps, towards 0.12 eV/Å. Atoms tagged 0 stayed where the potentials put them, and those tagged 2 moved as one body. The undoped stacks' and crystalline oxides' values were calculated beforehand in our DFT code, with the same PAW files. A threshold shift is the vacuum step of a blank, which is the same stack with a layer of HfO₂, less this stack's. The learned potential is poor for open 4f shells, so it melted Y in place of Dy, and only the DFT relaxation tells the two apart. There Dy is trivalent, with its 4f electrons held in the core, so their levels are left out of the gap.", "check_against_measurements": "This method missed its check: for six elements, differences between mean shifts were 0.32 V off, where 0.25 was allowed and predicting no change gives 0.44. That supports a large change's direction, and not its size. The other quantities are unchecked. No measured shift was compared for Ce. Measured with Dy alone, in other stacks: about −0.25 V from a 1 nm cap, of which an unknown share reached the interface (Van Elshocht et al., Journal of Vacuum Science and Technology B 27, 209, 2009).", "limits": "There is no silicon channel, gate metal or fixed charge, and the layer was put at the interface by hand. The potentials have no explicit long-range electrostatics. PET-MAD's energies favour large dipoles more than r²SCAN's do, so it probably exaggerates differences between layers. The slab's free faces can set its gap. The melt's height is fixed by an assumed volume for each oxide, which the added thickness mostly repeats.", "note": "This is one small glass. Its step scatters from glass to glass by 0.6 to 1.2 V, depending on the layer, so only the mean of many is a prediction. A state's shares are as our DFT code divides it among the atoms, and another division would give other shares.", "caution": "Some of these results are doubtful; see the notes after them.", "zero_of_the_shifts": "The blank only adds HfO₂ to HfO₂, which should shift nothing, yet its vacuum step lies 0.26 ± 0.05 V from that of the stack with no layer, for an unknown cause. So the zero of these shifts is unsure by about that much, and those from the blank were mostly more negative than the measured ones.", "threshold_shift_of_all_cells_V": {"mean": -0.391, "standard_error": 0.057, "cells": 126, "mean_from_the_stack_with_no_layer": -0.13}, "r2SCAN": {"vacuum_step_hafnia_less_silica_eV": -1.216, "slab_gap_eV": 1.216, "highest_filled_state_shares": {"O": 0.94, "Si": 0.0, "Hf": 0.05, "Ce": 0.0, "Dy": 0.0}, "lowest_empty_state_shares": {"O": 0.04, "Si": 0.0, "Hf": 0.0, "Ce": 0.96, "Dy": 0.0}, "threshold_shift_V": -0.68, "largest_force_left_eV_per_angstrom": 0.083, "dopants": {"Ce": {"effective_coordination_number": 4.49, "oxygen_bond_angstrom": 2.203, "share_of_its_oxygens_on_Si": 0.75, "share_of_its_oxygens_on_Hf": 0.25}, "Dy": {"effective_coordination_number": 6.01, "oxygen_bond_angstrom": 2.288, "share_of_its_oxygens_on_Si": 0.5, "share_of_its_oxygens_on_Hf": 0.57}}, "Si_O_Si_bridges": 36, "oxygens_on_one_Si": 24, "O_O_bonds": 0}, "structure_from_the_learned_potentials": {"cell_angstrom": [10.5, 10.5, 30.0], "elements": "O O O O Si Si O Si Si Si Si O O Si O O O O Si O O O Si O O O Si Si O Si Si Si Si O O O O Si O O O Si O Si O O O O Si O O O O O O Si Si O Si O O O O O Si O O O O Si O O Hf O O O O O O O O O O O O O O Hf O Hf O Hf O O Hf O O O O O Hf Hf O Hf O O O O O Hf O Hf Hf Hf O Hf O Hf O Hf O O O O O O Hf Hf Hf O Hf O O O Hf Hf Hf O O O O Hf Hf O Ce O Dy Ce O Ce O O O O O O O Dy O O Ce Ce O O O Ce O", "tags": "11100110101111110100100100100100010101110111101110000011010011101010010111211112112221122211221212112121222222211222121212121112221211212112111211111111111111111111111", "positions_angstrom": [[1.497, 2.858, 10.538], [2.998, 1.19, 18.777], [1.18, 8.351, 11.852], [1.158, 9.436, 7.551], [10.282, 9.322, 8.357], [7.768, 6.406, 12.103], [5.856, 6.074, 16.378], [3.871, 9.848, 6.865], [2.42, 5.566, 15.859], [7.702, 5.45, 6.817], [4.106, 0.065, 9.776], [7.446, 10.328, 14.194], [1.402, 5.28, 11.561], [0.778, 1.299, 16.575], [8.064, 4.856, 12.62], [1.816, 5.11, 14.434], [6.388, 6.367, 6.618], [10.018, 1.382, 15.569], [8.786, 3.986, 9.21], [4.925, 8.612, 6.695], [10.234, 4.537, 9.631], [4.45, 1.598, 9.187], [5.206, 7.167, 7.378], [7.918, 3.457, 10.458], [5.641, 7.363, 8.943], [8.546, 9.056, 5.777], [4.514, 3.069, 13.006], [4.771, 2.083, 7.674], [7.656, 3.997, 6.082], [1.273, 4.443, 10.169], [1.164, 9.407, 5.939], [3.706, 4.853, 8.274], [9.131, 0.048, 6.18], [6.614, 6.216, 11.014], [3.899, 6.18, 7.338], [4.837, 4.926, 9.453], [9.299, 10.493, 7.81], [10.117, 7.92, 12.339], [5.36, 4.99, 18.546], [5.633, 6.185, 20.671], [9.624, 7.906, 7.897], [1.302, 9.794, 11.044], [4.085, 6.903, 11.073], [7.539, 3.357, 12.034], [5.327, 10.061, 10.721], [0.422, 7.996, 5.531], [2.801, 10.232, 10.707], [7.332, 7.41, 13.286], [5.272, 6.339, 10.146], [3.931, 3.467, 7.442], [6.352, 2.299, 7.541], [4.395, 0.877, 6.63], [0.125, 0.099, 5.474], [2.744, 9.601, 5.681], [0.81, 2.696, 13.168], [1.726, 2.13, 11.994], [9.46, 7.758, 6.261], [0.966, 0.61, 11.969], [7.792, 2.586, 6.888], [8.871, 6.288, 6.041], [1.289, 5.689, 17.016], [5.976, 3.01, 12.235], [3.248, 7.634, 18.731], [8.246, 1.367, 5.898], [5.123, 4.74, 16.955], [8.867, 2.793, 8.099], [3.337, 2.2, 12.23], [2.251, 5.004, 8.972], [7.91, 5.144, 8.422], [6.892, 10.367, 15.734], [3.472, 9.816, 8.453], [0.183, 9.593, 9.888], [9.939, 4.559, 17.136], [8.364, 3.887, 18.473], [1.417, 9.637, 24.523], [5.667, 9.674, 20.606], [5.636, 2.702, 19.95], [8.316, 5.909, 20.759], [2.173, 1.243, 15.733], [6.66, 6.139, 24.526], [0.417, 4.533, 19.038], [7.183, 9.065, 16.683], [1.732, 7.886, 22.707], [9.475, 9.642, 24.474], [9.471, 6.146, 24.481], [5.622, 0.619, 18.502], [5.687, 3.212, 16.895], [5.512, 0.889, 24.095], [4.262, 4.396, 22.513], [8.104, 6.142, 23.004], [3.124, 9.653, 20.602], [4.533, 7.851, 20.372], [4.262, 0.889, 22.508], [6.988, 4.391, 22.71], [9.508, 4.324, 20.47], [6.986, 0.89, 22.71], [3.357, 9.673, 17.174], [4.218, 6.149, 24.472], [0.402, 9.885, 20.326], [8.406, 8.095, 19.072], [5.516, 4.39, 24.098], [4.455, 0.922, 20.262], [6.986, 7.891, 22.713], [1.732, 6.184, 19.254], [1.735, 0.889, 22.706], [9.514, 0.89, 22.52], [9.474, 2.64, 24.475], [6.661, 9.641, 24.526], [1.732, 4.393, 22.701], [2.85, 9.638, 22.99], [4.219, 9.642, 24.463], [1.838, 2.814, 19.205], [4.527, 4.473, 20.376], [0.269, 0.888, 24.101], [9.513, 4.393, 22.521], [5.512, 7.89, 24.099], [0.743, 7.929, 18.797], [0.27, 4.389, 24.102], [8.515, 2.336, 12.787], [0.267, 7.888, 24.105], [5.272, 10.108, 15.38], [1.416, 6.135, 24.524], [0.353, 6.291, 20.723], [1.417, 2.642, 24.518], [9.739, 9.093, 15.256], [3.084, 6.203, 20.872], [6.93, 2.3, 18.303], [2.852, 6.14, 22.993], [8.102, 9.641, 23.002], [4.219, 2.641, 24.462], [9.551, 0.903, 20.454], [6.66, 2.64, 24.522], [3.601, 4.549, 16.388], [0.376, 2.442, 20.463], [8.104, 2.64, 23.001], [9.882, 8.071, 20.381], [2.851, 2.642, 22.988], [0.694, 0.177, 17.723], [8.368, 2.66, 20.923], [9.514, 7.887, 22.52], [3.19, 2.635, 20.889], [1.996, 9.54, 18.79], [7.08, 9.611, 19.14], [4.261, 7.889, 22.51], [9.57, 0.631, 13.691], [9.148, 6.967, 11.389], [7.206, 6.224, 18.851], [4.643, 8.134, 16.65], [7.119, 1.262, 16.469], [8.841, 7.446, 15.48], [4.153, 4.661, 13.007], [9.488, 4.821, 15.271], [4.389, 8.264, 13.445], [8.948, 6.272, 17.361], [0.772, 2.756, 17.351], [9.399, 9.359, 12.457], [4.639, 2.337, 14.438], [10.404, 4.636, 13.375], [8.349, 9.712, 20.921], [3.148, 6.972, 15.493], [5.876, 9.258, 12.725], [3.017, 6.434, 12.866], [10.328, 6.963, 13.623], [2.956, 4.44, 19.06], [8.272, 0.833, 18.874], [4.18, 1.367, 16.282], [5.791, 8.006, 18.672]]}, "structure_after_r2SCAN": {"cell_angstrom": [10.5, 10.5, 30.0], "elements": "O O O O Si Si O Si Si Si Si O O Si O O O O Si O O O Si O O O Si Si O Si Si Si Si O O O O Si O O O Si O Si O O O O Si O O O O O O Si Si O Si O O O O O Si O O O O Si O O Hf O O O O O O O O O O O O O O Hf O Hf O Hf O O Hf O O O O O Hf Hf O Hf O O O O O Hf O Hf Hf Hf O Hf O Hf O Hf O O O O O O Hf Hf Hf O Hf O O O Hf Hf Hf O O O O Hf Hf O Ce O Dy Ce O Ce O O O O O O O Dy O O Ce Ce O O O Ce O", "tags": "11100110101111110100100100100100010101110111101110000011010011101010010111211112112221122211221212112121222222211222121212121112221211212112111211111111111111111111111", "positions_angstrom": [[1.544, 2.966, 10.56], [2.752, 1.794, 18.799], [1.046, 8.502, 11.915], [1.158, 9.436, 7.551], [10.282, 9.322, 8.357], [7.618, 6.674, 12.121], [5.586, 6.647, 16.296], [3.871, 9.848, 6.865], [2.182, 6.1, 15.818], [7.702, 5.45, 6.817], [4.076, 0.084, 9.765], [7.423, 10.678, 14.198], [1.28, 5.426, 11.526], [0.604, 1.879, 16.576], [7.984, 5.14, 12.613], [1.661, 5.55, 14.385], [6.388, 6.367, 6.618], [9.871, 1.851, 15.536], [8.786, 3.986, 9.21], [4.925, 8.612, 6.695], [10.227, 4.551, 9.603], [4.45, 1.598, 9.187], [5.206, 7.167, 7.378], [7.906, 3.559, 10.49], [5.641, 7.363, 8.943], [8.546, 9.056, 5.777], [4.476, 3.306, 12.965], [4.771, 2.083, 7.674], [7.656, 3.997, 6.082], [1.249, 4.527, 10.166], [1.164, 9.407, 5.939], [3.706, 4.853, 8.274], [9.131, 0.048, 6.18], [6.36, 6.409, 11.174], [3.899, 6.18, 7.338], [4.822, 4.948, 9.474], [9.299, 10.493, 7.81], [9.932, 8.155, 12.333], [5.11, 5.662, 18.505], [5.435, 6.831, 20.635], [9.624, 7.906, 7.897], [1.26, 9.912, 11.054], [3.808, 6.974, 10.857], [7.526, 3.61, 12.065], [5.299, 10.108, 10.727], [0.422, 7.996, 5.531], [2.776, 10.27, 10.708], [7.19, 7.725, 13.287], [5.138, 6.409, 10.141], [3.931, 3.467, 7.442], [6.352, 2.299, 7.541], [4.395, 0.877, 6.63], [0.125, 0.099, 5.474], [2.744, 9.601, 5.681], [0.864, 2.879, 13.179], [1.762, 2.268, 12.014], [9.46, 7.758, 6.261], [0.987, 0.756, 11.969], [7.792, 2.586, 6.888], [8.871, 6.288, 6.041], [1.019, 6.245, 16.938], [5.974, 3.208, 12.268], [3.034, 8.252, 18.699], [8.246, 1.367, 5.898], [4.891, 5.318, 16.932], [8.867, 2.793, 8.099], [3.383, 2.282, 12.241], [2.251, 5.004, 8.972], [7.91, 5.144, 8.422], [6.707, 10.827, 15.664], [3.472, 9.816, 8.453], [0.171, 9.671, 9.883], [9.721, 5.106, 17.136], [8.119, 4.556, 18.495], [1.193, 10.291, 24.507], [5.46, 10.292, 20.623], [5.416, 3.365, 19.93], [8.11, 6.576, 20.711], [2.039, 1.92, 15.804], [6.436, 6.793, 24.51], [0.203, 5.159, 19.043], [7.126, 9.563, 16.604], [1.508, 8.541, 22.69], [9.251, 10.296, 24.457], [9.248, 6.8, 24.465], [5.403, 1.257, 18.552], [5.503, 3.813, 16.904], [5.288, 1.543, 24.078], [4.038, 5.05, 22.497], [7.88, 6.797, 22.988], [2.915, 10.285, 20.588], [4.33, 8.487, 20.363], [4.038, 1.544, 22.492], [6.764, 5.045, 22.694], [9.272, 4.962, 20.461], [6.763, 1.545, 22.694], [3.217, 10.292, 17.165], [3.994, 6.803, 24.455], [0.184, 10.528, 20.278], [8.204, 8.71, 19.024], [5.292, 5.045, 24.082], [4.217, 1.549, 20.276], [6.762, 8.545, 22.696], [1.507, 6.806, 19.261], [1.511, 1.543, 22.69], [9.29, 1.545, 22.504], [9.25, 3.295, 24.459], [6.437, 10.295, 24.51], [1.509, 5.047, 22.684], [2.626, 10.293, 22.974], [3.995, 10.296, 24.447], [1.621, 3.444, 19.223], [4.307, 5.132, 20.355], [0.046, 1.543, 24.085], [9.289, 5.047, 22.505], [5.288, 8.544, 24.082], [0.52, 8.538, 18.784], [0.046, 5.044, 24.086], [8.59, 2.729, 12.87], [0.043, 8.542, 24.088], [5.128, 10.452, 15.24], [1.192, 6.79, 24.508], [0.148, 6.928, 20.727], [1.193, 3.297, 24.501], [9.92, 9.644, 15.142], [2.877, 6.854, 20.849], [6.702, 2.934, 18.341], [2.629, 6.795, 22.977], [7.878, 10.295, 22.986], [3.995, 3.296, 24.446], [9.336, 1.545, 20.447], [6.437, 3.294, 24.506], [3.367, 5.108, 16.387], [0.155, 3.082, 20.474], [7.88, 3.294, 22.984], [9.661, 8.698, 20.364], [2.627, 3.296, 22.972], [0.515, 0.69, 17.647], [8.136, 3.292, 20.895], [9.291, 8.542, 22.504], [2.982, 3.283, 20.872], [1.79, 10.148, 18.775], [6.876, 10.241, 19.161], [4.037, 8.543, 22.494], [9.629, 0.935, 13.697], [8.944, 7.265, 11.338], [7.009, 6.854, 18.791], [4.392, 8.624, 16.657], [6.722, 1.726, 16.423], [8.703, 8.16, 15.405], [4.02, 4.855, 12.85], [9.4, 4.754, 15.313], [4.289, 8.449, 13.235], [8.66, 6.84, 17.097], [0.497, 3.287, 17.424], [9.282, 9.62, 12.456], [4.578, 2.738, 14.464], [10.258, 4.758, 13.427], [8.134, 10.35, 20.89], [2.885, 7.525, 15.496], [5.798, 9.552, 12.783], [2.868, 6.643, 12.72], [10.008, 7.194, 13.634], [2.732, 5.072, 19.048], [8.059, 1.468, 18.842], [4.074, 1.841, 16.311], [5.589, 8.653, 18.638]]}, "notes_on_the_results": {"known_limit": "Where our DFT code holds a lanthanide's 4f shell in the core, it uses pslibrary's PAW files with an added f projector. That projector was set by agreement with VASP, so a repeat in VASP isn't wholly independent. "}, "run_times": ["melt and quench of 2 cells with the learned potential PET-MAD, 64 runs (167 atoms): 2,269 to 6,037 s each on 4 vCPUs (AMD EPYC, Intel Xeon).", "r²SCAN relaxation in our DFT code, 127 runs (167 atoms): 453 to 4,989 s each on 16 vCPUs (AMD EPYC, Intel Xeon).", "HSE06 single point in our DFT code, 4 runs (167 atoms): 740 to 1,771 s each on 16 vCPUs (Intel Xeon).", "r²SCAN relaxation in our DFT code, with no result as it passed its time limit: 21,604 s on 16 vCPUs (Intel Xeon)."]}